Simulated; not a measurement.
{"material": "Fd-3m YRh₂(111) on Cmcm Zr₃AlN(010)", "family": "joints between two conductors", "design": {"substrate": "Zr3AlN", "film": "YRh2", "fit": 1}, "method": "One abrupt interface between two stoichiometric slabs in vacuum, at 0 K, with the film strained to the substrate. Indices are on the axes of each space group's standard setting. Each crystal was relaxed beforehand in r²SCAN+rVV10 in VASP. The learned potential PET-MAD ranked its faces and endings, and with D3 chose the arrangement, and but for magnetic metals and some other magnets set the film's thinning and inner displacements and each slab's far face, which DFT holds as they are. r²SCAN+rVV10 in our DFT code (PAW, 480 eV, dipole correction) relaxed up to 6 Å on each side of the interface, and the same atoms of each slab alone, for up to three pairs of endings. The values are those of the pair with the highest work of separation less the cost of its two cuts, which is the potential's less what the bare slabs gain in DFT.", "check_against_measurements": {"summary": "The works were compared with published values for 30 pairs. The 6 pairs of solid elements, whose values rest on estimated surface energies, were 0.27 J/m² off (root mean square), but the 24 of a metal on a carbide, nitride or boride, mostly measured as liquid drops and then raised by 28% (the median by which the solid metals' calculated surface energies exceed their liquids' measured surface tensions), were 1.3 J/m² too high on average, and their differences hardly beat predicting none (1.15 against 1.26 J/m²). The work functions of 41 faces, nearly all of elements, were 0.31 eV off, and 0.11 eV too low on average. Works between other compounds, and the distance, are unchecked. About a fifth of the library was added after this comparison: most of its magnets, ordered alloys and semimetals, every crystal of over 24 atoms, and those with Pr, Nd or a noble gas.", "properties": {"work of separation": {"bar": "missed, with an error in a change of 1.18 J/m², against a bar of 0.45 and 1.44 for predicting no change", "least_change_taken_as_resolved": "1.45 J/m²"}, "contact potential": {"bar": "missed, with an error in a change of 0.41 eV, against a bar of 0.30 and 0.82 for predicting no change", "least_change_taken_as_resolved": "0.45 eV"}}}, "warnings": ["Nothing tests how far the two crystals would react in time, or whether this interface could be grown. Other faces, endings or oxygen contents can give very different values."], "caution": "Some of these results are doubtful; see the notes after them.", "substrate": {"formula": "Zr3AlN", "space_group": "Cmcm", "lattice_lengths_A": [3.361, 11.527, 8.983], "face": "(010)", "cells_in_the_ending": 1, "outer_planes_before_relaxing": "Al₂, Zr₂ at 1.5 Å, Zr at 2.4 Å, N₂ at 2.9 Å", "on_the_relaxed_bare_face": "each element's outermost atom lies at a depth of 0.0 Å for Al, 1.4 Å for Zr and 2.9 Å for N", "bare_work_function_eV": 4.11}, "film": {"formula": "YRh2", "space_group": "Fd-3m", "lattice_lengths_A": [7.482, 7.482, 7.482], "face": "(111)", "cells_in_the_ending": 1, "outer_planes_before_relaxing": "Rh, Y at 0.5 Å, Rh₃ at 2.2 Å", "on_the_relaxed_bare_face": "each element's outermost atom lies at a depth of 0.0 Å for Rh and 0.4 Å for Y", "note": "The lattice lengths are the unstrained crystal's, and the bare levels the strained film's.", "bare_work_function_eV": 3.59}, "fit": "4 cells of YRh₂(111) on 3 of Zr₃AlN(010), with [1-21] along [001], in 90.6 Å² and 132 atoms; the film is strained by −2.0% and −4.7% in the plane and +3.1% along its normal", "values": {"work_of_separation_J_per_m2": 4.07, "shortest_distance_across_A": 2.32, "contact_potential_eV": -0.52}, "standard_errors": {}, "definitions": {"work_of_separation_J_per_m2": "The energy to part the interface into two relaxed slabs, with the film still strained.", "shortest_distance_across_A": "The shortest distance between an atom of the substrate and one of the film.", "contact_potential_eV": "The film's work function less the substrate's, on the bare faces that join."}, "search": ["the learned potential PET-MAD, with D3's dispersion, relaxed 72 placings of 9 pairs of endings, and has a work of separation of 4.32 J/m² for this one", "Zr₃AlN ends, before relaxing and in one cell of its face, in Al₂, Zr₂ at 1.5 Å, Zr at 2.4 Å, N₂ at 2.9 Å", "YRh₂ ends, before relaxing and in one cell of its face, in Rh, Y at 0.5 Å, Rh₃ at 2.2 Å"], "other_endings": ["in the same DFT with Zr₃AlN ending in Zr₂, Zr at 0.9 Å, N₂ at 1.5 Å, Zr at 2.0 Å, which ranks 0.49 J/m² behind: contact potential −0.39 eV and work of separation 3.56 J/m², with a bare work function of 3.98 eV for Zr₃AlN and Rh–Zr nearest across (its joined cell's furthest atom, of Rh, moved 1.18 Å; less sure, for a rearranged bare slab)", "in the same DFT with Zr₃AlN ending in Al, Zr₂ at 1.5 Å, Zr at 2.4 Å, N₂ at 2.9 Å (the cut goes through a plane of Al₂, and leaves it partly filled, with Al), which ranks 0.63 J/m² behind: contact potential −1.18 eV and work of separation 3.38 J/m², with a bare work function of 4.77 eV for Zr₃AlN and Rh–Al nearest across (its joined cell's furthest atom, of Rh, moved 1.31 Å; less sure, for a rearranged joined cell, a rearranged bare slab and the start of a reaction or of mixing)"], "bonding": "shortest distance across 2.32 Å (Rh–Al, the film's atom first); contacts within 1.17 times their covalent radii and 0.7 Å of both atoms' shortest: Rh–Al 22.1 per nm² at 2.32–3.00 Å, Rh–Zr 4.4 per nm² at 2.55–3.22 Å, Y–Al 11.0 per nm² at 2.93–3.28 Å, Y–Zr 5.5 per nm² at 3.34–3.49 Å", "structure": {"cell_A": [[0.0, 8.983, 0.0], [-10.083, 0.0, 0.0], [0.0, 0.0, 38.4]], "symbols": "Zr Zr Zr N N Zr Zr Zr Al Al Zr Zr Zr N N Zr Zr Zr Al Al Zr Zr Zr N N Zr Zr Zr Al Al Zr Zr Zr N N Zr Zr Zr Al Al Zr Zr Zr N N Zr Zr Zr Al Al Zr Zr Zr N N Zr Zr Zr Al Al Y Rh Rh Rh Y Rh Y Rh Rh Rh Y Rh Y Rh Rh Rh Y Rh Y Rh Rh Rh Y Rh Y Rh Rh Rh Y Rh Y Rh Rh Rh Y Rh Y Rh Rh Rh Y Rh Y Rh Rh Rh Y Rh Y Rh Rh Rh Y Rh Y Rh Rh Rh Y Rh Y Rh Rh Rh Y Rh Y Rh Rh Rh Y Rh", "substrate_atoms": 60, "positions_from_the_learned_potential_A": [[-5.04, 8.39, 7.43], [-5.04, 5.09, 7.43], [-6.72, 2.25, 8.27], [-6.72, 8.92, 8.76], [-6.72, 4.56, 8.76], [-6.72, 6.74, 9.48], [-5.04, 0.4, 10.24], [-5.04, 4.09, 10.24], [-5.04, 6.74, 11.73], [-6.72, 2.25, 11.69], [-6.75, 8.61, 13.09], [-6.74, 4.86, 13.08], [-5.04, 2.22, 13.91], [-5.04, 0.05, 14.53], [-5.04, 4.42, 14.54], [-5.04, 6.74, 14.88], [-6.7, 0.45, 15.99], [-6.68, 3.97, 15.96], [-6.42, 6.71, 17.26], [-5.04, 2.69, 18.15], [-1.68, 8.39, 7.43], [-1.68, 5.09, 7.43], [-3.36, 2.25, 8.27], [-3.36, 8.92, 8.76], [-3.36, 4.56, 8.76], [-3.36, 6.74, 9.48], [-1.68, 0.4, 10.24], [-1.68, 4.09, 10.24], [-1.68, 6.74, 11.73], [-3.36, 2.25, 11.69], [-3.33, 8.61, 13.09], [-3.35, 4.86, 13.08], [-1.66, 2.24, 13.95], [-1.67, 0.05, 14.64], [-1.69, 4.46, 14.59], [-1.69, 6.73, 15.18], [-3.38, 0.45, 15.99], [-3.4, 3.97, 15.96], [-3.65, 6.71, 17.25], [-2.38, 1.68, 18.46], [-8.4, 8.39, 7.43], [-8.4, 5.09, 7.43], [-10.08, 2.25, 8.27], [-10.08, 8.92, 8.76], [-0.0, 4.56, 8.76], [-10.08, 6.74, 9.48], [-8.4, 0.4, 10.24], [-8.4, 4.09, 10.24], [-8.4, 6.74, 11.73], [-10.08, 2.25, 11.69], [-10.08, 8.59, 13.18], [-10.08, 4.89, 13.13], [-8.42, 2.24, 13.95], [-8.42, 0.05, 14.64], [-8.4, 4.46, 14.59], [-8.39, 6.73, 15.18], [-0.0, 0.57, 16.16], [-10.08, 4.03, 16.04], [-0.0, 6.78, 17.55], [-7.7, 1.68, 18.46], [-2.51, 1.68, 30.97], [-6.3, 8.39, 29.53], [-3.76, 8.42, 29.51], [-5.05, 1.69, 29.51], [-2.52, 1.68, 27.79], [-5.05, 0.19, 27.37], [-2.53, 7.69, 26.71], [-3.78, 0.96, 25.09], [-1.26, 0.95, 25.08], [-5.04, 7.69, 25.09], [-2.55, 7.66, 23.43], [-2.58, 1.71, 22.85], [-5.04, 0.19, 22.24], [-1.27, 2.41, 20.72], [-3.79, 2.41, 20.46], [-2.61, 0.11, 20.74], [-5.03, 8.91, 18.99], [-0.0, 2.74, 18.24], [-7.56, 1.68, 30.97], [-1.26, 8.39, 29.53], [-8.8, 8.42, 29.51], [-0.01, 1.69, 29.51], [-7.56, 1.68, 27.79], [-0.01, 0.19, 27.37], [-7.57, 7.69, 26.71], [-8.82, 0.96, 25.09], [-6.3, 0.95, 25.08], [-0.0, 7.69, 25.09], [-7.54, 7.66, 23.44], [-7.51, 1.71, 22.85], [-0.0, 0.22, 22.49], [-6.3, 2.41, 20.47], [-8.81, 2.41, 20.72], [-7.47, 0.11, 20.73], [-10.08, 0.18, 19.47], [-5.03, 5.09, 18.26], [-5.04, 6.17, 30.97], [-8.83, 3.9, 29.53], [-6.28, 3.93, 29.51], [-7.57, 6.18, 29.51], [-5.04, 6.17, 27.79], [-7.57, 4.68, 27.37], [-5.05, 3.2, 26.71], [-6.3, 5.45, 25.09], [-3.78, 5.45, 25.08], [-7.56, 3.2, 25.09], [-5.04, 3.17, 23.49], [-5.04, 6.25, 22.76], [-7.53, 4.69, 22.26], [-3.75, 6.76, 20.19], [-6.34, 6.75, 20.15], [-5.05, 4.58, 20.81], [-7.94, 4.73, 18.98], [-2.08, 8.09, 18.21], [-10.08, 6.17, 30.97], [-3.78, 3.9, 29.53], [-1.24, 3.93, 29.51], [-2.53, 6.18, 29.51], [-0.0, 6.17, 27.79], [-2.53, 4.68, 27.37], [-0.0, 3.2, 26.71], [-1.26, 5.45, 25.09], [-8.83, 5.45, 25.08], [-2.52, 3.2, 25.09], [-0.0, 3.22, 23.48], [-0.01, 6.19, 22.89], [-2.55, 4.69, 22.26], [-8.82, 6.91, 20.75], [-1.26, 6.91, 20.73], [-10.08, 4.63, 20.79], [-2.15, 4.73, 18.98], [-8.0, 8.09, 18.2]], "relaxed_positions_A": [[-5.04, 8.39, 7.43], [-5.04, 5.09, 7.43], [-6.72, 2.25, 8.27], [-6.72, 8.92, 8.76], [-6.72, 4.56, 8.76], [-6.72, 6.74, 9.48], [-5.04, 0.4, 10.24], [-5.04, 4.09, 10.24], [-5.04, 6.74, 11.73], [-6.72, 2.25, 11.69], [-6.75, 8.6, 13.1], [-6.74, 4.87, 13.12], [-5.04, 2.24, 13.93], [-5.04, 0.04, 14.53], [-5.04, 4.43, 14.57], [-5.04, 6.72, 14.93], [-6.7, 0.46, 15.98], [-6.7, 3.95, 16.0], [-6.48, 6.75, 17.25], [-5.04, 2.79, 18.2], [-1.68, 8.39, 7.43], [-1.68, 5.09, 7.43], [-3.36, 2.25, 8.27], [-3.36, 8.92, 8.76], [-3.36, 4.56, 8.76], [-3.36, 6.74, 9.48], [-1.68, 0.4, 10.24], [-1.68, 4.09, 10.24], [-1.68, 6.74, 11.73], [-3.36, 2.25, 11.69], [-3.33, 8.6, 13.1], [-3.34, 4.87, 13.12], [-1.65, 2.24, 13.96], [-1.67, 0.04, 14.64], [-1.68, 4.44, 14.61], [-1.67, 6.72, 15.17], [-3.38, 0.46, 15.98], [-3.38, 3.95, 16.0], [-3.59, 6.75, 17.25], [-2.36, 1.75, 18.41], [-8.4, 8.39, 7.43], [-8.4, 5.09, 7.43], [-10.08, 2.25, 8.27], [-10.08, 8.92, 8.76], [-0.0, 4.56, 8.76], [-10.08, 6.74, 9.48], [-8.4, 0.4, 10.24], [-8.4, 4.09, 10.24], [-8.4, 6.74, 11.73], [-10.08, 2.25, 11.69], [-10.08, 8.58, 13.2], [-10.08, 4.88, 13.15], [-8.43, 2.24, 13.96], [-8.41, 0.04, 14.64], [-8.4, 4.44, 14.61], [-8.41, 6.72, 15.17], [0.0, 0.57, 16.16], [-10.08, 3.96, 16.07], [-0.0, 6.86, 17.52], [-7.72, 1.75, 18.41], [-2.51, 1.7, 31.02], [-6.3, 8.41, 29.58], [-3.75, 8.43, 29.56], [-5.05, 1.71, 29.55], [-2.52, 1.7, 27.84], [-5.04, 0.2, 27.42], [-2.52, 7.7, 26.76], [-3.78, 0.97, 25.14], [-1.26, 0.97, 25.13], [-5.04, 7.71, 25.14], [-2.56, 7.68, 23.49], [-2.56, 1.73, 22.93], [-5.04, 0.19, 22.25], [-1.28, 2.43, 20.78], [-3.77, 2.42, 20.47], [-2.61, 0.16, 20.78], [-5.04, 8.95, 19.01], [0.0, 2.89, 18.39], [-7.55, 1.7, 31.02], [-1.26, 8.41, 29.58], [-8.8, 8.43, 29.56], [-0.0, 1.71, 29.55], [-7.56, 1.7, 27.84], [-0.0, 0.2, 27.42], [-7.56, 7.7, 26.76], [-8.82, 0.97, 25.14], [-6.3, 0.97, 25.13], [0.0, 7.71, 25.14], [-7.52, 7.68, 23.49], [-7.52, 1.73, 22.93], [0.0, 0.23, 22.53], [-6.31, 2.42, 20.47], [-8.8, 2.43, 20.78], [-7.47, 0.16, 20.78], [-10.08, 0.23, 19.48], [-5.04, 5.21, 18.31], [-5.03, 6.19, 31.02], [-8.82, 3.91, 29.58], [-6.27, 3.94, 29.56], [-7.57, 6.2, 29.55], [-5.04, 6.19, 27.84], [-7.56, 4.7, 27.42], [-5.04, 3.21, 26.76], [-6.3, 5.46, 25.14], [-3.78, 5.46, 25.13], [-7.56, 3.21, 25.14], [-5.04, 3.19, 23.53], [-5.04, 6.26, 22.82], [-7.52, 4.71, 22.3], [-3.75, 6.8, 20.26], [-6.33, 6.8, 20.25], [-5.04, 4.58, 20.82], [-7.93, 4.8, 19.02], [-2.07, 8.14, 18.3], [-10.07, 6.19, 31.02], [-3.78, 3.91, 29.58], [-1.23, 3.94, 29.56], [-2.53, 6.2, 29.55], [0.0, 6.19, 27.84], [-2.52, 4.7, 27.42], [0.0, 3.21, 26.76], [-1.26, 5.46, 25.14], [-8.82, 5.46, 25.13], [-2.52, 3.21, 25.14], [0.0, 3.24, 23.53], [-0.0, 6.21, 22.98], [-2.56, 4.71, 22.3], [-8.82, 6.94, 20.82], [-1.26, 6.94, 20.81], [-10.08, 4.66, 20.85], [-2.15, 4.8, 19.03], [-8.01, 8.14, 18.3]], "largest_force_eV_per_A": 0.063}, "notes_on_the_results": {"warnings": ["The joined cell has rearranged, moving an atom of Al in Zr₃AlN by 1.3 Å and an atom of Rh in YRh₂ by 2.0 Å, and another search could end elsewhere.", "Alone, the slab of YRh₂ has rearranged, moving an atom of Rh by 2.8 Å. Its bare levels are that slab's, and the work is measured against it."]}, "run_times": ["structure search with the learned potential PET-MAD and D3 (132 atoms): 452 s on 16 vCPUs (AMD EPYC).", "r²SCAN+rVV10 relaxation of a slab in our DFT code, 5 runs (60 to 132 atoms): 60 to 3,080 s each on 16 vCPUs (AMD EPYC, Intel Xeon).", "r²SCAN+rVV10 single point of a slab in our DFT code, 5 runs (60 to 132 atoms): 37 to 407 s each on 16 vCPUs (AMD EPYC, Intel Xeon).", "r²SCAN+rVV10 relaxation of a slab in our DFT code, 2 runs (72 to 132 atoms): 1,376 to 1,500 s each on 16 vCPUs (Intel Xeon).", "r²SCAN+rVV10 single point of a slab in our DFT code, 2 runs (72 to 132 atoms): 332 to 2,450 s each on 16 vCPUs (AMD EPYC)."]}